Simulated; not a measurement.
{"formula": "TaW3", "space_group": "Fm-3m", "property": "surface energy and work function", "of": {"face": "(1 1 1)", "termination": "half a plane of Ta, with W at 0.92 Å beneath it as cut"}, "method": {"name": "r²SCAN on a slab", "program": "dft", "known_error": "In our r²SCAN tests, work functions were 0.2 eV too low on average and up to 0.7 (37 faces of 16 crystals), and five elements' mean surface energies within 21% of measurement; compounds' are untested."}, "notes": ["The surface stress is rough: in our test on one face of a metal, it went from 0.8 to 1.9 N/m with the mesh and the thickness.", "The cut leaves half of one plane on each side, and a face that ends in a whole plane can have very different values.", "The cut breaks 39.6 Ta–W (2.77 to 3.19 Å) and 28.3 W–W (2.77 to 3.19 Å) bonds per nm², for the two new faces together.", "The slab is bare and stoichiometric. A learned potential (PET-OMat) chose its cut and starting positions, from which r²SCAN relaxed it. A reconstruction may have been missed, and no other thickness was tried.", "The values leave out spin–orbit coupling."], "structure": {"cell": {"a": 6.39}, "sites": [["Ta", "4a", 0, 0, 0], ["W", "4b", 0.5, 0.5, 0.5], ["W", "8c", 0.25, 0.25, 0.25]], "relaxed_in": "r²SCAN", "starting_structure": "an ordered model of a disordered alloy, made by putting other elements into a structure from the Materials Project or the Crystallography Open Database and relaxing it with the learned potential PET-OMat", "slab": {"atoms": 32, "thickness_A": 14.8, "surface_cell": {"a": 4.52, "b": 7.83, "gamma": 90.0}}}, "values": {"surface_energy_J_per_m2": 3.84, "work_function_eV": 3.94, "tensile_surface_stress_averaged_over_directions_N_per_m": 3.4, "outer_atoms_move_out_from_slab_middle_A": {"Ta": -0.25}}, "ground_state": {"method": "r²SCAN", "program": "dft", "energy_above_hull_meV_per_atom": 6, "magnetic_order": "none"}, "notes_on_the_results": {"notes": ["Another cut of this face gives 3.81 J/m², as the mean of its two sides."]}, "run_times": {"this_property": ["The learned potential PET-OMat, first guess at the structure, which DFT may not use (4 atoms): 10 s on 4 vCPUs (AMD EPYC).", "The learned potential PET-OMat, screening and relaxations of candidate slabs, 3 runs (at most 112 atoms): from 24 s (1 face) to 41 s (8 faces) on 16 vCPUs, summing to 92 s.", "r²SCAN relaxation in a fixed cell, 6 runs (cell with vacuum): from 15 s (16 atoms, 64 k-points, 6 steps) to 61 s (40 atoms, 36 k-points, 5 steps) on 16 vCPUs (AMD EPYC), summing to 3.6 min.", "r²SCAN single point, 5 runs (cell with vacuum): from 21 s (20 atoms, 144 k-points) to 49 s (40 atoms, 81 k-points) on 16 vCPUs (AMD EPYC), summing to 3.0 min.", "r²SCAN single point, 6 runs: from 25 s (4 atoms, 2,592 k-points) to 91 s (8 atoms, 1,512 k-points) on 4 vCPUs (AMD EPYC), summing to 4.8 min.", "Together these used 2.5 vCPU-hours.", "These runs were for 6 cuts of its faces together."]}}